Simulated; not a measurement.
{"formula": "Na2SrMnBr6", "space_group": "R3", "property": "band gap", "method": {"name": "HSE06, without phonons or spin–orbit coupling", "program": "dft"}, "notes": ["The least direct gap is taken within one spin.", "Excitations within a partly filled d shell can absorb light far below this gap.", "Coordinates of k are in the reciprocal axes of the conventional cell.", "The remaining notes are on the crystal's structure and ground state.", "r²SCAN+U+rVV10 can choose the wrong magnetic order, or give one to a crystal that really has none."], "caution": "The crystal's structure or ground state is in some doubt; see the notes after the results.", "structure": {"cell": {"a": 7.258, "c": 19.637}, "sites": [["Na", "3a", 0, 0, 0], ["Na", "3a", 0, 0, 0.4936], ["Sr", "3a", 0, 0, 0.1943], ["Mn", "3a", 0, 0, 0.6892], ["Br", "9b", 0.0069, 0.3623, 0.4277], ["Br", "9b", 0.0369, 0.6608, 0.2684]], "relaxed_in": "r²SCAN+U+rVV10 (U = 1.7 eV on Mn)", "starting_structure": "a calculated one from the Alexandria database"}, "values": {"band_gap_eV": 4.95, "gap_type": "indirect", "valence_top_at": "zone-boundary point k = (0.5, 0, 0.5)", "conduction_bottom_at": "Γ", "least_direct_gap_eV": 5.07, "least_direct_gap_at": "Γ", "sizes_of_the_largest_moments_within_atomic_spheres_μB": {"Mn": 4.58}}, "ground_state": {"method": "r²SCAN+U+rVV10", "program": "dft", "energy_above_hull_meV_per_atom": 48, "band_gap_eV": 4.33, "magnetic_order": "ferromagnetic", "kind_of_order_is_decided_in_this_method": false}, "notes_on_the_results": {"notes": ["Both edges belong to the majority spin.", "The remaining notes are on the crystal's structure and ground state.", "The magnetic order is undecided, since the lowest states are too close to rank with confidence. The spins lie 7.3 Å or more apart and hardly couple, so they would be paramagnetic at all but the lowest temperatures.", "The gap depends on the order: in r²SCAN+U+rVV10 and on the same k-points, another state, with opposed spins and no net moment, has a gap that is 0.21 eV wider."], "on_the_method": {"known_error": "We have no test on such salts of divalent manganese, and in our tests on ten ionic halides without moments, to which it gave 4 to 6 eV, HSE06 was 1.1 to 2.6 eV narrower than the measured band gap."}}, "run_times": {"this_property": ["HSE06 single point with band energies (10 atoms, 25 k-points, bands at 4 k-points, spin-polarised): 40 s on 16 vCPUs (Intel Xeon)."]}}